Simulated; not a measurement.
{"formula": "Mg9Fe3Al8Si12O48", "space_group": "P1", "property": "relaxed structure and formation energy", "method": {"name": "r²SCAN+U (U = 2.5 eV on Fe)", "program": "dft", "known_error": "On oxides and halides with a U in our tests, it missed measured formation enthalpies by 0.03 eV per atom and volumes by 1% on average. Its competing phases and elements may have used any of our builds. Put on one zero, their energies agreed within 0.13 meV per atom in nine of ten, but about one magnetic run in fifty ended in another state."}, "notes": ["A learned potential took the relaxation's first steps, and DFT finished it. No distortion of lower symmetry was looked for, except any that an order of spins or orbitals brings, so the crystal may be unstable against one.", "The hull is built from a list of measured and predicted phases of these elements, in the same method. Most of those were relaxed by a learned potential and then loosely by DFT, which in a few left the potential's cell as it was.", "The energies of the metals with a U, and of O₂, F₂ and Cl₂, each have a shift that is fitted to measured formation enthalpies.", "A label such as Mg1 counts that element's sites, in the structure's order.", "In our tests on oxides, the gap in r²SCAN with a U missed measured ones by 0.5 eV on average, and was about as often too wide as too narrow.", "r²SCAN+U can choose the wrong magnetic order, or give one to a crystal that really has none.", "With a U, an order of the d orbitals can distort a crystal far more than it really does."], "caution": "Some of these results are doubtful; see the notes after them.", "structure": {"cell": {"a": 9.932, "b": 9.934, "c": 9.935, "alpha": 109.48, "beta": 109.35, "gamma": 109.57}, "sites": [["Mg", "1a", 0, 0, 0], ["Mg", "1a", 0.0002, 0.3753, 0.1252], ["Mg", "1a", 0.2491, 0.1229, 0.6211], ["Mg", "1a", 0.3752, 0.3754, 0.2494], ["Mg", "1a", 0.4994, 0.8735, 0.1225], ["Mg", "1a", 0.75, 0.5, 0.2496], ["Mg", "1a", 0.7505, 0.6253, 0.625], ["Mg", "1a", 0.8751, 0.1253, 0.5003], ["Mg", "1a", 0.875, 0.6257, 0.9999], ["Fe", "1a", 0.2492, 0.4979, 0.7485], ["Fe", "1a", 0.3751, 0.8765, 0.7483], ["Fe", "1a", 0.5018, 0.0009, 0.499], ["Al", "1a", 0.1243, 0.2496, 0.3739], ["Al", "1a", 0.1243, 0.7502, 0.3739], ["Al", "1a", 0.1254, 0.7508, 0.8749], ["Al", "1a", 0.1256, 0.2502, 0.8754], ["Al", "1a", 0.625, 0.2506, 0.3749], ["Al", "1a", 0.6253, 0.7502, 0.8755], ["Al", "1a", 0.6256, 0.2508, 0.8756], ["Al", "1a", 0.6259, 0.7502, 0.3752], ["Si", "1a", 0.0005, 0.8761, 0.6255], ["Si", "1a", 0.2479, 0.9998, 0.2487], ["Si", "1a", 0.2499, 0.6251, 0.1247], ["Si", "1a", 0.3753, 0.1262, 0.0019], ["Si", "1a", 0.3751, 0.623, 0.4987], ["Si", "1a", 0.5006, 0.3755, 0.6255], ["Si", "1a", 0.5023, 0.5015, 0.002], ["Si", "1a", 0.7499, 0.1257, 0.1252], ["Si", "1a", 0.7514, 0.0002, 0.7518], ["Si", "1a", 0.8754, 0.3757, 0.7501], ["Si", "1a", 0.875, 0.8756, 0.2501], ["Si", "1a", 0.999, 0.5013, 0.4986], ["O", "1a", 0.0041, 0.5467, 0.356], ["O", "1a", 0.0061, 0.8353, 0.7731], ["O", "1a", 0.0214, 0.0647, 0.3922], ["O", "1a", 0.021, 0.3317, 0.7547], ["O", "1a", 0.0405, 0.3541, 0.4934], ["O", "1a", 0.0431, 0.065, 0.6721], ["O", "1a", 0.1062, 0.852, 0.0605], ["O", "1a", 0.108, 0.6306, 0.1714], ["O", "1a", 0.1406, 0.6501, 0.6864], ["O", "1a", 0.1412, 0.8711, 0.5763], ["O", "1a", 0.2067, 0.1466, 0.2527], ["O", "1a", 0.2081, 0.4365, 0.0784], ["O", "1a", 0.2284, 0.1679, 0.9962], ["O", "1a", 0.2278, 0.435, 0.3563], ["O", "1a", 0.2415, 0.9544, 0.3911], ["O", "1a", 0.2443, 0.6667, 0.9775], ["O", "1a", 0.3105, 0.3304, 0.576], ["O", "1a", 0.3136, 0.3546, 0.8604], ["O", "1a", 0.3272, 0.7641, 0.4927], ["O", "1a", 0.3297, 0.9385, 0.9633], ["O", "1a", 0.4223, 0.1318, 0.8602], ["O", "1a", 0.4217, 0.6623, 0.6866], ["O", "1a", 0.4371, 0.0477, 0.2915], ["O", "1a", 0.4395, 0.7662, 0.2701], ["O", "1a", 0.5055, 0.2338, 0.6728], ["O", "1a", 0.5092, 0.6508, 0.9638], ["O", "1a", 0.5222, 0.2688, 0.19], ["O", "1a", 0.5224, 0.6292, 0.4574], ["O", "1a", 0.5426, 0.3712, 0.479], ["O", "1a", 0.5434, 0.5467, 0.1901], ["O", "1a", 0.6087, 0.9366, 0.9783], ["O", "1a", 0.6105, 0.0479, 0.7585], ["O", "1a", 0.6427, 0.5638, 0.7733], ["O", "1a", 0.6437, 0.4545, 0.996], ["O", "1a", 0.7071, 0.1296, 0.2713], ["O", "1a", 0.71, 0.9535, 0.5632], ["O", "1a", 0.7291, 0.8716, 0.2934], ["O", "1a", 0.7296, 0.2344, 0.5608], ["O", "1a", 0.7453, 0.2682, 0.0792], ["O", "1a", 0.7454, 0.852, 0.7916], ["O", "1a", 0.8105, 0.4544, 0.4572], ["O", "1a", 0.812, 0.7336, 0.4792], ["O", "1a", 0.8291, 0.3709, 0.8924], ["O", "1a", 0.8295, 0.8348, 0.0618], ["O", "1a", 0.9205, 0.7327, 0.254], ["O", "1a", 0.9216, 0.5641, 0.7908], ["O", "1a", 0.9385, 0.1676, 0.1715], ["O", "1a", 0.9398, 0.147, 0.8936]], "relaxed_in": "r²SCAN+U (U = 2.5 eV on Fe)", "before_relaxation": {"source": "a calculated one from the Materials Project", "space_group": "C2", "cell": {"a": 16.39, "b": 11.594, "c": 11.574, "beta": 134.88}, "sites": [["Mg", "2a", 0, 0, 0], ["Mg", "2a", 0, 0.4998, 0], ["Mg", "2b", 0, 0.2504, 0.5], ["Mg", "4c", 0.1249, 0.3751, 0.8748], ["Mg", "4c", 0.25, 0.1252, 0.8751], ["Mg", "4c", 0.2496, 0.6256, 0.6245], ["Fe", "2b", 0, 0.7502, 0.5], ["Fe", "4c", 0.125, 0.875, 0.375], ["Al", "4c", 0.0001, 0.1255, 0.7504], ["Al", "4c", 0.0002, 0.6247, 0.7503], ["Al", "4c", 0.2494, 0.3751, 0.2492], ["Al", "4c", 0.2498, 0.3752, 0.7499], ["Si", "2a", 0, 0.2502, 0], ["Si", "2a", 0, 0.7494, 0], ["Si", "2b", 0, 0.0018, 0.5], ["Si", "2b", 0, 0.499, 0.5], ["Si", "4c", 0.1237, 0.3751, 0.3737], ["Si", "4c", 0.1265, 0.8754, 0.8768], ["Si", "4c", 0.2497, 0.1248, 0.1245], ["Si", "4c", 0.25, 0.1251, 0.6256], ["O", "4c", 0.0321, 0.2785, 0.3322], ["O", "4c", 0.0322, 0.4717, 0.2318], ["O", "4c", 0.0353, 0.7776, 0.7358], ["O", "4c", 0.0351, 0.9725, 0.8356], ["O", "4c", 0.0499, 0.0932, 0.6468], ["O", "4c", 0.0496, 0.1577, 0.1463], ["O", "4c", 0.0503, 0.5904, 0.453], ["O", "4c", 0.0499, 0.6576, 0.9532], ["O", "4c", 0.0964, 0.3423, 0.0461], ["O", "4c", 0.0966, 0.4073, 0.6469], ["O", "4c", 0.0969, 0.842, 0.1457], ["O", "4c", 0.0976, 0.9104, 0.5481], ["O", "4c", 0.1532, 0.0766, 0.436], ["O", "4c", 0.1534, 0.175, 0.936], ["O", "4c", 0.1535, 0.5749, 0.8706], ["O", "4c", 0.1529, 0.674, 0.3699], ["O", "4c", 0.2003, 0.0283, 0.1678], ["O", "4c", 0.2002, 0.2219, 0.6677], ["O", "4c", 0.2, 0.5284, 0.2326], ["O", "4c", 0.2014, 0.722, 0.7341], ["O", "4c", 0.2149, 0.3244, 0.3675], ["O", "4c", 0.2152, 0.4253, 0.5623], ["O", "4c", 0.2182, 0.8252, 0.0649], ["O", "4c", 0.2178, 0.9253, 0.871]]}}, "values": {"formation_energy_eV_per_atom": -3.079, "energy_above_hull_meV_per_atom": 16, "band_gap_eV": 3.37, "gap_is_direct": false, "least_direct_gap_eV": 3.39, "density_g_per_cm3": 3.76, "volume_Å3_per_atom": 9.43, "magnetic_order": "ferrimagnetic", "kind_of_order_is_decided_in_this_method": false, "net_moment_μB_per_formula_unit": 4.0, "dimensions_of_bonding": 3, "is_polar": true, "nearest_neighbours_Å": {"Si–O": 1.63, "Al–O": 1.88, "Mg–O": 2.18, "Fe–O": 2.2}, "neighbours": {"Mg1, Mg2, Mg3, Mg4, Mg5, Mg6, Mg7, Mg8 and Mg9": "8 O at 2.18 to 2.39 Å", "Fe1, Fe2 and Fe3": "8 O at 2.20 to 2.37 Å", "Al1, Al2, Al3, Al4, Al5, Al6, Al7 and Al8": "6 O at 1.88 to 1.90 Å [AlO₆ octahedron]", "Si1, Si2, Si3, Si4, Si5, Si6, Si7, Si8, Si9, Si10, Si11 and Si12": "4 O at 1.63 to 1.64 Å [SiO₄ tetrahedron, angles 99 to 116°]", "O1, O2, O3, O6, O7, O8, O11, O12, O13, O14, O27, O28, O29, O30, O33, O34, O35, O37, O39, O40, O41, O42, O43, O44, O45, O46, O47 and O48": "1 Si at 1.63 to 1.64 Å, 1 Al at 1.88 to 1.89 Å (Si–O–Al 130 to 131°) and 2 Mg at 2.19 to 2.36 Å", "O4, O5, O10, O15, O16, O17, O18, O20, O21, O23, O24, O25, O26, O31, O36 and O38": "1 Si at 1.63 to 1.64 Å, 1 Al at 1.88 to 1.90 Å (Si–O–Al 130 to 132°), 1 Mg at 2.18 to 2.39 Å and 1 Fe at 2.20 to 2.37 Å", "O9, O19, O22 and O32": "1 Si at 1.63 to 1.64 Å, 1 Al at 1.89 to 1.90 Å (Si–O–Al 131 to 132°) and 2 Fe at 2.21 to 2.37 Å"}, "shortest_distances_of_other_pairs_Å": {"Mg–Si": 2.85, "Fe–Si": 2.89, "Mg–Al": 3.18, "Fe–Al": 3.19, "Al–Si": 3.19, "Mg–Fe": 3.49, "Si–Si": 3.5, "Mg–Mg": 3.5, "Fe–Fe": 3.51}, "lowest_mixture_of_other_formulas": [{"formula": "MgFeSi2O6", "space_group": "Pbca", "share_of_atoms": 0.375, "formation_energy_eV_per_atom": -2.829, "structure_is_from": "the Materials Project"}, {"formula": "MgSiO3", "space_group": "P2_1/c", "share_of_atoms": 0.25, "formation_energy_eV_per_atom": -3.158, "structure_is_from": "the Materials Project"}, {"formula": "Al2SiO5", "space_group": "P-1", "share_of_atoms": 0.2, "formation_energy_eV_per_atom": -3.299, "structure_is_from": "the Materials Project"}, {"formula": "MgAl2O4", "space_group": "Fd-3m", "share_of_atoms": 0.175, "formation_energy_eV_per_atom": -3.339, "structure_is_from": "the Materials Project"}], "energy_above_that_mixture_meV_per_atom": 16}, "notes_on_the_results": {"notes": ["The lowest orders that were compared lie within 1 meV per magnetic atom of each other, so in this method the crystal would order only below about 10 K, if at all, unless other pairs of spins couple more strongly.", "The crystal's structure is within 0.1 Å of space group C2.", "The crystal's relaxation began in space group C2 with 80 atoms in the primitive cell, and didn't keep that symmetry.", "Through its 8 O, each Mg shares edges with 1 to 4 Mg, 0 to 3 Fe, 4 Al and 2 Si, and corners with 4 Si. Through their 8 O, Fe1 and Fe3 each share edges with 3 Mg, 1 Fe, 4 Al and 2 Si, and corners with 4 Si. Through its 8 O, Fe2 shares edges with 2 Mg, 2 Fe, 4 Al and 2 Si, and corners with 4 Si. Through its 6 O, each Al shares edges with 4 to 5 Mg and 1 to 2 Fe, and corners with 6 Si. Through its 4 O, each Si shares edges with 1 to 2 Mg and 0 to 1 Fe, and corners with 2 to 4 Mg, 0 to 2 Fe and 4 Al.", "The formation energy is relative to hcp Mg, Fe's fitted energy, fcc Al, diamond Si and O₂'s fitted energy.", "No other structure of this formula was found to lie lower.", "The magnetic order is undecided, since the lowest states are too close to rank with confidence.", "Occupations of the d shells' natural orbitals, out of 1 for each spin, with U = 2.5 eV on Fe: Fe2, majority 1.00 × 5 and minority 0.99, 0.08 × 2, 0.05, 0.04; Fe1, majority 1.00 × 5 and minority 0.99, 0.08 × 2, 0.05, 0.04; Fe3, majority 1.00 × 5 and minority 0.99, 0.08 × 2, 0.05, 0.04.", "The electrons with a U may settle in several states, and this is the lowest that a search found in this cell. The orbitals with a U have less symmetry than the starting structure, and the atoms were free to follow.", "The band gap runs from the top of the valence bands at the zone-boundary point k = (0.5, −0.5, 0.5) in the majority spin to the bottom of the conduction bands at the zone-boundary point k = (0.5, −0.5, 0.5) in the other. The least direct gap within one spin lies at Γ. Here k is in the reciprocal axes of the conventional cell."]}, "run_times": {"relaxation_and_ground_state": ["The learned potential PET-OMat, first guess at the structure, which DFT may not use (80 atoms): 32 s on 4 vCPUs (AMD EPYC).", "r²SCAN+U single point (80 atoms, 16 k-points, spin-polarised): 3.2 min on 4 vCPUs (AMD EPYC).", "r²SCAN+U single point, 5 runs (80 atoms, spin-polarised): from 42 s (8 k-points, light settings) to 71 s (18 k-points) on 16 vCPUs, summing to 4.8 min.", "r²SCAN+U single point (80 atoms, 8 k-points, spin-polarised, light settings): 4 s on one H100 GPU.", "r²SCAN+U search for the lowest filling of the orbitals, 3 runs (80 atoms, spin-polarised, light settings): from 58 s (8 k-points) to 6.3 min (4 k-points) on 16 vCPUs (AMD EPYC), summing to 10 min.", "r²SCAN+U relaxation, 4 runs (80 atoms, spin-polarised): from 72 s (18 k-points, 2 steps) to 4.0 min (4×4×4 k-mesh, 2 steps) on 16 vCPUs, summing to 11 min.", "r²SCAN+U single point, 37 runs (light settings): from 28 s (80 atoms, 18 k-points) to 2.5 min (160 atoms, 9 k-points, spin-polarised) on 16 vCPUs, summing to 38 min.", "r²SCAN+U relaxation, 2 runs (spin-polarised, 2 steps): 2.7 min (80 atoms, 4×4×4 k-mesh) and 3.7 min (160 atoms, 32 k-points) on 16 vCPUs (AMD EPYC).", "r²SCAN+U single point with band energies (80 atoms, 4×4×4 k-mesh, bands at 76 k-points, spin-polarised): 13 s on one H100 GPU.", "r²SCAN+U single point with band energies (80 atoms, 4×4×4 k-mesh, bands at 51 k-points, spin-polarised): 5.0 min on 16 vCPUs (AMD EPYC).", "Together these used 20 vCPU-hours and 17 s of an H100."]}}